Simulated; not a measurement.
{"material": "amorphous SiO₂/largely crystalline HfO₂ with an oxide layer of 75% Be and 25% Ta", "family": "dipole layers between amorphous silica and largely crystalline hafnia", "design": {"dopant": "Be", "codopant": "Ta", "share": 25}, "added_cations_1e14_per_cm2": {"Be": 5.44, "Ta": 1.81}, "method": "Learned potentials made this structure. NEP89 quenched the two films, and PET-MAD relaxed them, and then, with every mass set to 25 u, melted the middle of the stack at 5000 K, held it at 3200 K for 4.5 ps, cooled it to 1400 K in 9 ps and then to 100 K, and relaxed it. r²SCAN at 500 eV (PAW, Γ point, dipole correction) then relaxed it for up to 12 steps, towards 0.12 eV/Å. Atoms tagged 0 stayed where the potentials put them, and those tagged 2 moved as one body. The undoped stacks' and crystalline oxides' values were calculated beforehand in the DFT code, with the same PAW files. A threshold shift is the vacuum step of a blank, which is the same stack with a layer of HfO₂, less this stack's.", "check_against_measurements": "This method missed its check: for six elements, differences between mean shifts were 0.32 V off, where 0.25 was allowed and predicting no change gives 0.44. That supports a large change's direction, and not its size. The other quantities are unchecked. No measured shift was compared for Be.", "limits": "There is no silicon channel, gate metal or fixed charge, and the layer was put at the interface by hand. The potentials have no explicit long-range electrostatics. PET-MAD's energies favour large dipoles more than r²SCAN's do, so it probably exaggerates differences between layers. The slab's free faces can set its gap. The melt's height is fixed by an assumed volume for each oxide, which the added thickness mostly repeats.", "note": "This is one small glass. Its step scatters from glass to glass by 0.6 to 1.2 V, depending on the layer, so only the mean of many is a prediction. A state's shares are as the DFT code divides it among the atoms, and another division would give other shares.", "zero_of_the_shifts": "The blank only adds HfO₂ to HfO₂, which should shift nothing, yet its vacuum step lies 0.26 ± 0.05 V from that of the stack with no layer, for an unknown cause. So the zero of these shifts is unsure by about that much, and those from the blank were mostly more negative than the measured ones.", "threshold_shift_of_all_cells_V": {"mean": 0.172, "standard_error": 0.075, "cells": 128, "mean_from_the_stack_with_no_layer": 0.437}, "r2SCAN": {"vacuum_step_hafnia_less_silica_eV": -0.328, "slab_gap_eV": 4.006, "highest_filled_state_shares": {"Si": 0.0, "O": 0.94, "Hf": 0.05, "Be": 0.0, "Ta": 0.0}, "lowest_empty_state_shares": {"Si": 0.01, "O": 0.38, "Hf": 0.15, "Be": 0.01, "Ta": 0.45}, "threshold_shift_V": -0.068, "largest_force_left_eV_per_angstrom": 0.109, "dopants": {"Be": {"effective_coordination_number": 3.0, "oxygen_bond_angstrom": 1.553, "share_of_its_oxygens_on_Si": 0.81, "share_of_its_oxygens_on_Hf": 0.38}, "Ta": {"effective_coordination_number": 4.96, "oxygen_bond_angstrom": 1.938, "share_of_its_oxygens_on_Si": 0.09, "share_of_its_oxygens_on_Hf": 0.91}}, "Si_O_Si_bridges": 40, "oxygens_on_one_Si": 16, "O_O_bonds": 0}, "structure_from_the_learned_potentials": {"cell_angstrom": [10.5, 10.5, 29.0], "elements": "Si O O Si Si Si Si O O Si Si O Si O O O O O O Si O O Si O O O O Si O Si O Si O O O O O O Si O O O Si O Si O Si Si O Si O Si Si O O Si O O O O O O O Si O Si O O O O O O O O O O Hf O O O O O O Hf Hf O Hf Hf Hf Hf O Hf O O Hf Hf Hf O O O O O O Hf Hf O O O O O O O Hf O O Hf O O O O O Hf O Hf O O O O O O O Hf O Hf O Hf Hf O O O Hf O Hf Hf O Be O O O O Be Ta Be O O O Be Be O O Be O Ta", "tags": "1110011111001010100011011001101010001010101110000111001010011011011101011112112112111111121112112111212211211121221112212111221212211211211122111111111111111111111", "positions_angstrom": [[9.914, 10.097, 13.646], [1.352, 5.073, 11.158], [2.192, 7.619, 10.19], [3.596, 3.694, 6.575], [5.059, 10.08, 8.395], [5.181, 1.047, 13.688], [1.024, 3.283, 14.068], [8.172, 6.956, 11.818], [0.956, 10.153, 14.297], [9.47, 7.264, 12.647], [6.963, 6.134, 8.162], [6.933, 4.547, 8.453], [0.374, 0.582, 10.857], [4.485, 0.013, 5.185], [4.557, 10.219, 14.463], [4.47, 0.942, 7.699], [1.777, 10.274, 10.727], [0.477, 1.61, 7.842], [4.698, 9.013, 7.247], [1.615, 8.083, 7.034], [9.916, 3.49, 13.834], [10.44, 6.158, 9.264], [4.222, 6.594, 6.528], [6.189, 8.682, 11.412], [7.87, 3.469, 10.775], [10.227, 4.294, 7.184], [6.672, 10.283, 8.562], [2.859, 9.072, 10.63], [0.608, 2.178, 10.81], [5.058, 1.201, 6.182], [7.056, 6.64, 17.986], [3.952, 9.093, 5.784], [9.961, 0.051, 9.649], [4.401, 7.62, 5.247], [2.312, 8.982, 5.825], [0.42, 6.954, 6.962], [1.671, 4.57, 14.843], [8.428, 6.353, 7.46], [4.399, 3.795, 9.67], [5.656, 6.439, 7.27], [10.06, 0.231, 12.187], [4.059, 3.789, 8.123], [1.55, 3.498, 10.697], [3.259, 3.113, 10.842], [7.174, 3.23, 9.367], [4.502, 2.638, 5.731], [7.608, 0.792, 7.663], [0.862, 3.185, 7.659], [8.03, 2.126, 8.534], [6.698, 7.221, 11.184], [8.297, 1.934, 16.452], [0.964, 6.516, 10.475], [9.959, 5.845, 7.701], [2.048, 3.235, 6.559], [5.418, 3.667, 12.287], [10.395, 0.1, 8.096], [6.841, 6.896, 9.593], [1.39, 3.783, 9.086], [3.802, 5.15, 5.927], [4.139, 9.61, 9.706], [3.514, 9.004, 12.144], [8.996, 0.065, 7.234], [6.442, 1.797, 18.944], [3.729, 3.372, 12.596], [0.916, 9.347, 7.835], [8.785, 4.631, 14.058], [5.643, 2.765, 9.748], [5.777, 6.224, 12.135], [6.688, 1.162, 6.347], [0.225, 7.335, 11.669], [2.917, 7.122, 7.443], [4.348, 5.284, 10.224], [4.736, 6.362, 16.869], [5.514, 5.217, 14.661], [4.056, 0.104, 19.77], [6.862, 0.296, 23.815], [5.1, 9.018, 16.079], [4.972, 0.482, 17.218], [8.792, 6.073, 22.175], [6.48, 4.02, 17.232], [9.498, 2.224, 18.668], [10.056, 4.032, 21.434], [0.269, 0.227, 16.844], [4.953, 2.553, 17.542], [9.029, 6.88, 18.312], [7.496, 9.982, 17.46], [2.736, 8.953, 14.214], [5.35, 6.925, 19.195], [0.377, 2.352, 20.309], [5.389, 5.873, 22.685], [0.483, 6.298, 18.973], [5.716, 2.329, 20.862], [3.818, 5.511, 19.128], [3.702, 9.464, 22.643], [2.785, 10.39, 18.125], [10.443, 5.92, 20.917], [7.728, 7.651, 21.469], [1.542, 3.635, 19.058], [1.175, 2.185, 15.265], [4.847, 8.652, 18.079], [6.774, 4.874, 23.659], [3.563, 5.017, 12.952], [0.494, 7.574, 21.939], [5.622, 9.915, 22.625], [2.295, 6.909, 18.685], [6.591, 8.484, 19.952], [7.536, 2.739, 21.725], [6.271, 6.153, 20.861], [2.782, 1.797, 17.404], [3.638, 7.679, 20.276], [2.114, 2.536, 21.56], [1.721, 8.769, 18.706], [2.866, 0.608, 21.388], [6.187, 7.943, 22.795], [9.795, 7.437, 16.603], [6.066, 10.227, 18.964], [2.956, 9.383, 16.227], [6.507, 0.328, 21.008], [4.748, 4.16, 21.662], [6.672, 7.724, 15.592], [3.635, 6.604, 23.187], [3.065, 4.132, 20.511], [2.114, 6.098, 16.794], [0.43, 6.225, 15.625], [8.67, 9.33, 22.086], [10.014, 0.864, 21.53], [9.261, 7.662, 20.104], [9.026, 2.46, 23.764], [9.656, 6.024, 13.768], [1.962, 5.699, 21.152], [4.582, 1.35, 22.211], [3.525, 5.725, 15.123], [8.223, 4.944, 15.572], [8.304, 0.988, 22.646], [9.436, 8.563, 13.572], [10.312, 9.412, 20.89], [8.428, 4.115, 22.86], [9.437, 10.075, 19.209], [1.536, 0.807, 19.654], [4.312, 2.905, 19.409], [2.585, 7.731, 21.943], [1.58, 9.663, 21.691], [1.839, 3.497, 16.995], [8.569, 3.702, 17.454], [8.98, 0.441, 14.588], [4.439, 5.612, 11.694], [1.69, 7.236, 14.427], [3.97, 2.185, 13.688], [4.174, 7.647, 14.731], [3.72, 3.941, 16.411], [5.137, 9.639, 11.818], [9.12, 0.517, 17.664], [6.959, 3.517, 11.941], [5.42, 0.577, 12.189], [1.892, 3.101, 12.712], [10.407, 4.382, 16.706], [0.791, 0.696, 15.491], [7.818, 1.294, 15.087], [6.437, 1.559, 14.551], [7.52, 4.392, 13.142], [6.006, 4.988, 13.18], [8.824, 5.012, 18.948], [6.426, 5.971, 16.191]]}, "structure_after_r2SCAN": {"cell_angstrom": [10.5, 10.5, 29.0], "elements": "Si O O Si Si Si Si O O Si Si O Si O O O O O O Si O O Si O O O O Si O Si O Si O O O O O O Si O O O Si O Si O Si Si O Si O Si Si O O Si O O O O O O O Si O Si O O O O O O O O O O Hf O O O O O O Hf Hf O Hf Hf Hf Hf O Hf O O Hf Hf Hf O O O O O O Hf Hf O O O O O O O Hf O O Hf O O O O O Hf O Hf O O O O O O O Hf O Hf O Hf Hf O O O Hf O Hf Hf O Be O O O O Be Ta Be O O O Be Be O O Be O Ta", "tags": "1110011111001010100011011001101010001010101110000111001010011011011101011112112112111111121112112111212211211121221112212111221212211211211122111111111111111111111", "positions_angstrom": [[10.082, 10.155, 13.679], [1.444, 5.104, 11.133], [2.298, 7.616, 10.162], [3.596, 3.694, 6.575], [5.059, 10.08, 8.395], [5.38, 1.129, 13.644], [1.229, 3.372, 14.062], [8.286, 7.092, 11.814], [1.148, 10.25, 14.26], [9.609, 7.349, 12.62], [6.963, 6.134, 8.162], [6.933, 4.547, 8.453], [0.434, 0.594, 10.869], [4.485, 0.013, 5.185], [4.812, 10.284, 14.416], [4.47, 0.942, 7.699], [1.807, 10.237, 10.751], [0.477, 1.61, 7.842], [4.698, 9.013, 7.247], [1.615, 8.083, 7.034], [10.12, 3.567, 13.831], [10.478, 6.168, 9.258], [4.222, 6.594, 6.528], [6.269, 8.753, 11.346], [7.958, 3.476, 10.746], [10.227, 4.294, 7.184], [6.672, 10.283, 8.562], [2.924, 9.074, 10.64], [0.738, 2.175, 10.845], [5.058, 1.201, 6.182], [7.345, 6.792, 17.907], [3.952, 9.093, 5.784], [10.001, 0.077, 9.662], [4.401, 7.62, 5.247], [2.312, 8.982, 5.825], [0.42, 6.954, 6.962], [1.904, 4.662, 14.799], [8.428, 6.353, 7.46], [4.477, 3.818, 9.646], [5.656, 6.439, 7.27], [10.115, 0.289, 12.211], [4.059, 3.789, 8.123], [1.643, 3.518, 10.697], [3.364, 3.158, 10.814], [7.208, 3.237, 9.368], [4.502, 2.638, 5.731], [7.608, 0.792, 7.663], [0.862, 3.185, 7.659], [8.03, 2.126, 8.534], [6.815, 7.302, 11.156], [8.527, 2.098, 16.412], [1.042, 6.535, 10.438], [9.959, 5.845, 7.701], [2.048, 3.235, 6.559], [5.583, 3.7, 12.279], [10.395, 0.1, 8.096], [6.918, 6.928, 9.574], [1.39, 3.783, 9.086], [3.802, 5.15, 5.927], [4.165, 9.635, 9.7], [3.634, 9.059, 12.127], [8.996, 0.065, 7.234], [6.77, 1.967, 18.861], [3.894, 3.423, 12.569], [0.916, 9.347, 7.835], [8.98, 4.704, 14.015], [5.689, 2.756, 9.735], [5.927, 6.27, 12.087], [6.688, 1.162, 6.347], [0.33, 7.406, 11.604], [2.917, 7.122, 7.443], [4.481, 5.309, 10.187], [4.981, 6.566, 16.794], [5.747, 5.326, 14.62], [4.389, 0.263, 19.698], [7.219, 0.486, 23.747], [5.367, 9.078, 16.02], [5.268, 0.626, 17.147], [9.149, 6.262, 22.107], [6.737, 4.196, 17.198], [9.848, 2.393, 18.578], [10.413, 4.222, 21.366], [0.616, 0.338, 16.833], [5.244, 2.692, 17.491], [9.319, 7.036, 18.258], [7.819, 10.128, 17.406], [2.942, 9.04, 14.204], [5.673, 7.102, 19.172], [0.715, 2.541, 20.255], [5.746, 6.062, 22.616], [0.802, 6.461, 18.898], [6.072, 2.521, 20.797], [4.142, 5.683, 19.063], [4.059, 9.653, 22.575], [3.085, 10.542, 18.076], [10.802, 6.114, 20.858], [8.085, 7.84, 21.401], [1.874, 3.822, 19.011], [1.415, 2.277, 15.246], [5.172, 8.813, 18.027], [7.131, 5.063, 23.59], [3.742, 5.075, 12.907], [0.851, 7.763, 21.871], [5.979, 10.104, 22.556], [2.613, 7.056, 18.59], [6.931, 8.662, 19.889], [7.893, 2.928, 21.657], [6.631, 6.33, 20.795], [3.092, 1.956, 17.367], [3.99, 7.851, 20.214], [2.471, 2.725, 21.492], [2.036, 8.921, 18.727], [3.223, 0.797, 21.319], [6.544, 8.132, 22.727], [10.068, 7.554, 16.537], [6.388, 10.39, 18.899], [3.203, 9.494, 16.202], [6.864, 0.518, 20.939], [5.105, 4.349, 21.593], [6.937, 7.833, 15.499], [3.992, 6.793, 23.119], [3.418, 4.314, 20.463], [2.358, 6.232, 16.713], [0.66, 6.324, 15.553], [9.028, 9.519, 22.018], [10.372, 1.054, 21.462], [9.606, 7.857, 20.024], [9.384, 2.649, 23.696], [9.845, 6.084, 13.686], [2.32, 5.888, 21.084], [4.939, 1.539, 22.143], [3.762, 5.83, 15.053], [8.467, 5.06, 15.527], [8.661, 1.178, 22.577], [9.639, 8.611, 13.595], [10.676, 9.604, 20.81], [8.785, 4.305, 22.792], [9.738, 10.302, 19.163], [1.87, 0.984, 19.601], [4.634, 3.059, 19.368], [2.942, 7.921, 21.874], [1.938, 9.852, 21.623], [2.119, 3.637, 16.965], [8.848, 3.848, 17.425], [9.168, 0.463, 14.682], [4.583, 5.676, 11.643], [1.908, 7.331, 14.342], [4.136, 2.242, 13.674], [4.389, 7.745, 14.665], [3.985, 4.109, 16.38], [5.241, 9.724, 11.782], [9.432, 0.671, 17.579], [7.111, 3.527, 11.955], [5.545, 0.664, 12.13], [2.059, 3.17, 12.689], [10.672, 4.508, 16.663], [1.076, 0.787, 15.46], [8.026, 1.404, 15.085], [6.668, 1.656, 14.459], [7.711, 4.445, 13.106], [6.191, 5.053, 13.142], [9.102, 5.178, 18.9], [6.665, 6.092, 16.157]]}, "run_times": ["melt and quench of 2 cells with the learned potential PET-MAD, 64 runs (163 atoms): 3,108 to 7,064 s each on 4 vCPUs (AMD EPYC).", "r²SCAN relaxation, 128 runs (163 atoms): 104 to 1,560 s each on 16 vCPUs (AMD EPYC, Intel Xeon).", "HSE06 single point, 4 runs (163 atoms): 369 to 661 s each on 16 vCPUs (AMD EPYC, Intel Xeon)."]}